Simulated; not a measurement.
{"formula": "Nb2NiSe4S2", "space_group": "C2/m", "property": "plasma frequency and Fermi velocity", "method": {"name": "r²SCAN+rVV10", "program": "The DFT code and BoltzTraP2 26.3.1", "known_error": "In our tests on 28 metals, its plasma frequencies missed the measured ones by 13% in the median and were mostly too high, most of all in the magnets Fe and FeSn, at 1.7 and 2.6 times the measured."}, "notes": ["BoltzTraP2 interpolated the bands from 826 irreducible k-points. The sums over the Fermi surface are at 300 K, without spin–orbit coupling. The plasma frequency is Drude's, unscreened. All electrons are taken to have one mean free path λ, which isn't calculated. Correlations that make electrons heavier are left out."], "values": {"plasma_frequency_eV": 1.95, "rms_fermi_velocity_1e5_m_per_s": 3.86, "resistivity_times_mean_free_path_1e-16_ohm_m2": 52.8, "lowest_plasma_frequency_eV": 0.32, "highest_plasma_frequency_eV": 3.16, "resistivity_times_mean_free_path_along_best_axis_1e-16_ohm_m2": 21.0, "resistivity_times_mean_free_path_along_worst_axis_1e-16_ohm_m2": null}, "structure": {"cell": {"a": 12.527, "b": 3.368, "c": 10.256, "beta": 118.89}, "sites": [["Ni", "2a", 0, 0, 0], ["Nb", "4i", 0.3165, 0, 0.7052], ["Se", "4i", 0.0037, 0, 0.228], ["Se", "4i", 0.2103, 0, 0.1197], ["S", "4i", 0.3345, 0, 0.4626]], "relaxed_in": "r²SCAN+rVV10", "starting_structure": "a calculated one from the Open Quantum Materials Database"}, "ground_state": {"method": "r²SCAN+rVV10", "program": "dft", "energy_above_hull_meV_per_atom": 40, "magnetic_order": "none"}, "notes_on_the_results": {"notes": ["The plasma frequency is 3.16 eV along b, 1.15 at 8° from the normal to the ab plane and 0.32 at 8° from a, with a root mean square of 1.95. On their own k-mesh, these sums have 0.21 states per eV and atom at the Fermi level.", "The resistivity times λ is 21.0 × 10⁻¹⁶ Ω m² along b, 119 at 8° from the normal to the ab plane and 1400 at 8° from a, with a harmonic mean of 52.8. A product of over 999 isn't given as a value, since it is only rough, and the k-mesh's noise can make it far too low."]}, "run_times": {"this_property": ["r²SCAN+rVV10 single point with band energies, 5 runs (9 atoms, 240 k-points): from 15 s (bands at 320 k-points) to 26 s (bands at 826 k-points) on 16 vCPUs (Intel Xeon), summing to 95 s.", "BoltzTraP2, band interpolation and Boltzmann transport, 3 runs (9 atoms): from 2 s (4 bands, 314 irreducible k-points) to 3 s (3 bands, 826 irreducible k-points) on 4 vCPUs (AMD EPYC), summing to 8 s.", "Together these used 26 vCPU-minutes."]}}